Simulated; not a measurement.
{"formula": "Sr8CuAg2", "space_group": "Cm", "property": "electric field gradients and quadrupole couplings", "method": {"name": "r²SCAN", "program": "dft", "known_error": "These runs use the DFT code's usual PAW data, as the ground state did."}, "notes": ["The gradients are for atoms at rest. Vzz is the tensor's principal value of largest size. A coupling is the size of eQVzz/h, for the isotope's tabulated quadrupole moment Q (Stone, IAEA, INDC(NDS)-0833, 2021). A site's number counts its element's sites in the structure's order.", "The gradients are those of the magnetic state, whose order, uneven filling of the orbitals or slight distortion can give a site a gradient or an asymmetry that the structure's symmetry forbids. Where it makes a site's atoms differ, the largest is given. An NQR line leaves out the hyperfine field of that order, which would split it.", "The remaining notes are on the crystal's structure and ground state.", "r²SCAN can give a metal moments that are too large, or that the real one lacks, and can choose the wrong order."], "caution": "The crystal's structure or ground state is in some doubt; see the notes after the results.", "structure": {"cell": {"a": 9.689, "b": 14.136, "c": 7.154, "beta": 108.74}, "sites": [["Sr", "2a", 0, 0, 0], ["Sr", "2a", 0.2801, 0, 0.616], ["Sr", "4b", 0.1363, 0.3015, 0.792], ["Sr", "4b", 0.3482, 0.3693, 0.4003], ["Sr", "4b", 0.43, 0.1336, 0.1812], ["Cu", "2a", 0.6475, 0, 0.0345], ["Ag", "4b", 0.1472, 0.1849, 0.3201]], "relaxed_in": "r²SCAN", "starting_structure": "a calculated one from the Alexandria database"}, "values": {"sites": {"Sr1": {"Vzz_1e21_V_per_m2": 0.87, "asymmetry": 0.18, "isotope": "87Sr", "quadrupole_coupling_size_MHz": 6.41, "highest_NQR_line_MHz": 1.07}, "Sr2": {"Vzz_1e21_V_per_m2": 3.35, "asymmetry": 0.43, "isotope": "87Sr", "quadrupole_coupling_size_MHz": 24.7, "highest_NQR_line_MHz": 4.06}, "Sr3": {"Vzz_1e21_V_per_m2": -3.56, "asymmetry": 0.4, "isotope": "87Sr", "quadrupole_coupling_size_MHz": 26.3, "highest_NQR_line_MHz": 4.32}, "Sr4": {"Vzz_1e21_V_per_m2": 2.34, "asymmetry": 0.68, "isotope": "87Sr", "quadrupole_coupling_size_MHz": 17.3, "highest_NQR_line_MHz": 2.77}, "Sr5": {"Vzz_1e21_V_per_m2": 3.85, "asymmetry": 0.67, "isotope": "87Sr", "quadrupole_coupling_size_MHz": 28.4, "highest_NQR_line_MHz": 4.55}, "Cu": {"Vzz_1e21_V_per_m2": -1.68, "asymmetry": 0.41, "Vzz_axis": "at 69° to its shortest bond (to Sr)", "isotope": "63Cu", "quadrupole_coupling_size_MHz": 8.95, "highest_NQR_line_MHz": 4.6}, "Ag": {"Vzz_1e21_V_per_m2": -5.56, "asymmetry": 0.45}}}, "ground_state": {"method": "r²SCAN", "program": "dft", "energy_above_hull_meV_per_atom": null, "magnetic_order": "ferromagnetic", "kind_of_order_is_decided_in_this_method": false}, "notes_on_the_results": {"notes": ["At Sr1, Sr2, Sr3, Sr4, Sr5 and Ag, a coarser mesh of k-points may change the gradient by up to a quarter, or by 0.04 × 10²¹ V/m² where it is small.", "The remaining notes are on the crystal's structure and ground state.", "The magnetic order is undecided, since no order with opposed spins was tried.", "We don't give the energy above the hull, which is in doubt."]}, "run_times": {"this_property": ["r²SCAN single point with electric field gradients (11 atoms, 480 k-points, spin-polarised): 11 min on 16 vCPUs (Intel Xeon).", "r²SCAN single point with electric field gradients on a coarser k-mesh as a check (11 atoms, 200 k-points, spin-polarised): 3.5 min on 16 vCPUs (Intel Xeon).", "Together these used 3.9 vCPU-hours."]}}